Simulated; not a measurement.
{"formula": "ZnP4", "space_group": "P4_12_12", "property": "dielectric response", "method": {"name": "r²SCAN perturbation theory, at 0 K", "program": "dft", "known_error": "In our tests against measurements, in r²SCAN, electronic permittivities of main-group and closed-shell compounds were typically 4% too high (65 crystals)."}, "notes": ["In our tests on crystals that have gaps under 1.5 eV and no Pb or Bi, the electronic permittivity was up to 40% off.", "The indices and the reflectance, at normal incidence, hold well below the gap and above the vibrations, and the polarisability is by Clausius and Mossotti's relation. A single permittivity is a mean over directions, and the single index and the reflectance follow from the mean electronic permittivity. The principal indices are listed lowest first, and the birefringence is their spread.", "Tensors have x along a and y in the plane of a and b, and a Born tensor is that of the atom at its site's listed position, with a row for each direction of the field. An element's sites are numbered in the structure's order.", "The listed frequencies are harmonic, at Γ and transverse, with each degenerate set given once, and a negative one is imaginary. Stability away from Γ wasn't calculated.", "The remaining notes are on the crystal's structure and ground state.", "The gap in r²SCAN is typically 20 to 30% too narrow, by our tests."], "caution": "Some of these results are doubtful; see the notes after them.", "values": {"static_permittivity": null, "electronic_permittivity": 13.1, "ionic_permittivity": null, "refractive_index": 3.61, "principal_refractive_indices": [3.577, 3.63, 3.63], "birefringence": 0.054, "reflectance_below_the_gap": 0.321, "electronic_polarisability_Å3_per_formula_unit": 17.5, "static_permittivity_tensor": null, "electronic_permittivity_tensor": [[13.2, 0, 0], [0, 13.2, 0], [0, 0, 12.8]], "born_charges_e": [{"site": "Zn", "mean": 2.79, "tensor": [[2.83, 0.18, -0.29], [0.18, 2.83, 0.29], [-0.01, 0.01, 2.71]]}, {"site": "P1", "mean": -1.35, "tensor": [[-1.2, -0.4, 0.03], [0.19, -1.34, -0.09], [-0.27, 0.16, -1.5]]}, {"site": "P2", "mean": -0.05, "tensor": [[0.04, -0.67, 0.13], [-0.63, -0.33, -0.2], [-0.04, -0.33, 0.15]]}], "infrared_active_frequencies_cm-1": [23, 33, 107, 108, 122, 128, 150, 166, 204, 241, 250, 271, 285, 295, 401, 425, 447, 451, 464, 474, 478], "permittivity_that_each_adds": null, "other_optical_frequencies_cm-1": [-25, 65, 73, 74, 121, 131, 168, 179, 219, 240, 259, 272, 275, 288, 399, 403, 423, 428, 443, 464, 468, 477], "highest_polar_longitudinal_frequency_cm-1": 478}, "structure": {"cell": {"a": 5.021, "c": 14.531}, "sites": [["Zn", "4a", 0.1969, 0.1969, 0], ["P", "8b", 0.0122, 0.8988, 0.1251], ["P", "8b", 0.0748, 0.6813, 0.799]], "relaxed_in": "r²SCAN", "starting_structure": "a calculated one from the Materials Project"}, "ground_state": {"method": "r²SCAN", "program": "dft", "energy_above_hull_meV_per_atom": 57, "magnetic_order": "none"}, "notes_on_the_results": {"notes": ["The least direct gap is only 1.20 eV in r²SCAN, whose gaps are usually too narrow, so the electronic permittivity and the figures that grow with it may be too large. In our tests r²SCAN's ε∞ was 7% above measurement in GaAs, but 29% in Cu₂O, whose band edge has d states.", "The static permittivity is too unsure to count as a result. A vibration at Γ is imaginary, at 25i cm⁻¹, so in r²SCAN the crystal would distort, unless zero-point motion or heat holds it. The ions' response holds only at a minimum. Moving the atoms along the vibration at 25i cm⁻¹ would lower the space group to P2_12_12_1. As calculated, the static permittivity would be 76.3 in the plane of a and b and 18.3 along c, with a mean of 57.0.", "The lowest optical vibration's kinetic energy is 98% Zn, and the highest one's 100% P."]}, "run_times": {"this_property": ["r²SCAN DFPT Γ-point phonons, permittivity and Born charges with their ground state (20 atoms, 72 k-points, further k-points of its own for the field's response): 92 s on 16 vCPUs (AMD EPYC).", "r²SCAN DFPT Γ-point phonons with their ground state (20 atoms, 256 k-points): 2.6 min on 16 vCPUs (AMD EPYC).", "Together these used 66 vCPU-minutes."]}}